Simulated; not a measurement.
{"material": "amorphous Si₁₄Sb₇Te₇₉", "family": "chalcogenide glasses", "design": {"Ge": 0, "As": 0, "Sb": 7, "Si": 14, "Ga": 0, "chalcogens": {"Te": 100}}, "nominal_atomic_percent": {"Si": 14, "Sb": 7, "Te": 79.0}, "method": "One small cell of this glass, which a learned potential quenched from the melt. r²SCAN-D3 in the DFT code relaxed the atoms without spin, in a cell whose volume the potential had set, and HSE06 was run on the result. A gap lies between a cell's highest filled and lowest empty levels at Γ. The gap without tail states leaves about four orbitals per hundred atoms out of each band. The formation energy is from the elements' crystals, with no correction. The quench is many orders of magnitude faster than any real melt's, and the glass has no hydrogen or pores, so a deposited film may be denser or lighter. This composition may crystallise or unmix when it is really melted. In tests r²SCAN-D3 lowered the potential's resting cells by 20 to 75 meV/atom, so the potential's structures are approximate. No glass with Sb and without Ge was compared with measurements. In such selenides this potential has given Sb four Se at 2.72 Å, where measured Ge–Ga–Sb–Se glasses have three at 2.58 Å, so this network may be its artefact.", "check_against_measurements": "None of these values has been checked against measurements.", "atoms_in_the_cell": {"Sb": 6, "Si": 11, "Te": 63}, "shows_crystalline_order": false, "formation_energy_ev_per_atom": 0.048, "r2scan_gap_ev": 0.574, "r2scan_gap_without_tail_states_ev": 1.146, "hse06_gap_ev": 0.815, "hse06_gap_without_tail_states_ev": 1.504, "relaxation": {"converged": true, "steps": 32, "energy_change_ev": -3.401, "largest_force_left_ev_per_angstrom": 0.058}, "structure_from_the_learned_potential": {"cubic_cell_side_angstrom": 14.236, "positions_angstrom": {"Sb": [[4.074, 11.542, 6.977], [4.564, 3.162, 13.786], [3.07, 3.377, 3.388], [6.003, 4.617, 10.442], [12.784, 6.884, 13.984], [3.873, 5.877, 5.244]], "Si": [[9.45, 4.486, 8.336], [11.15, 8.735, 12.994], [10.396, 10.445, 5.058], [2.157, 6.943, 13.44], [0.381, 10.969, 8.121], [8.484, 1.584, 7.158], [6.636, 13.052, 9.512], [10.963, 3.355, 0.156], [4.709, 10.149, 2.573], [7.063, 8.532, 4.907], [6.996, 14.007, 12.686]], "Te": [[12.766, 9.335, 7.555], [14.033, 1.522, 4.515], [9.335, 8.341, 5.981], [5.427, 10.733, 0.208], [0.595, 2.678, 8.804], [3.547, 1.979, 5.818], [12.194, 13.607, 9.624], [8.845, 8.114, 13.777], [8.7, 13.209, 10.97], [14.2, 11.836, 10.48], [6.086, 5.541, 13.146], [7.52, 9.312, 11.595], [13.24, 13.068, 4.343], [10.48, 6.604, 2.146], [9.957, 12.171, 6.904], [1.317, 7.029, 5.441], [9.661, 2.167, 9.319], [7.069, 7.025, 2.901], [5.491, 7.773, 6.724], [2.154, 4.711, 0.342], [11.268, 11.245, 13.273], [9.083, 4.234, 1.568], [13.029, 1.804, 10.725], [9.627, 11.051, 2.755], [2.931, 13.536, 8.598], [12.88, 0.249, 0.433], [13.12, 2.88, 1.401], [12.934, 3.415, 6.785], [10.396, 1.027, 13.539], [11.795, 5.35, 4.372], [6.212, 10.723, 8.668], [4.91, 13.523, 11.329], [2.488, 11.081, 3.265], [1.756, 0.687, 2.284], [5.579, 3.046, 2.292], [11.748, 5.544, 8.243], [12.213, 10.794, 1.639], [3.662, 13.564, 3.908], [7.434, 2.205, 13.043], [8.215, 6.189, 9.707], [0.346, 6.91, 11.721], [2.483, 10.303, 11.639], [4.301, 8.009, 12.463], [3.964, 6.451, 9.827], [2.406, 9.466, 7.971], [12.86, 9.778, 4.789], [11.285, 4.971, 12.51], [6.478, 10.926, 4.242], [6.26, 0.469, 7.63], [1.437, 0.95, 12.418], [1.388, 8.484, 1.151], [0.709, 13.044, 6.69], [9.502, 9.94, 9.709], [0.107, 5.587, 3.361], [11.493, 8.224, 10.534], [4.39, 7.612, 2.371], [3.594, 4.245, 7.577], [2.99, 2.8, 11.078], [9.866, 0.3, 5.484], [0.847, 10.719, 13.832], [3.407, 0.001, 14.201], [7.054, 12.923, 0.73], [8.189, 3.935, 6.209]]}}, "structure_relaxed_by_dft": {"cubic_cell_side_angstrom": 14.236, "positions_angstrom": {"Sb": [[3.84, 11.241, 7.085], [4.853, 3.234, 14.133], [3.709, 3.054, 4.374], [6.019, 4.555, 10.204], [12.667, 6.217, 13.848], [3.589, 6.355, 4.951]], "Si": [[9.334, 4.599, 8.085], [11.361, 8.394, 12.964], [10.233, 10.585, 4.982], [2.138, 6.523, 13.565], [0.219, 10.975, 8.472], [8.465, 1.687, 6.873], [6.387, 13.145, 9.223], [10.745, 3.206, 0.026], [4.753, 10.454, 2.444], [6.977, 8.732, 4.799], [7.066, 13.947, 12.331]], "Te": [[12.366, 9.723, 7.874], [13.84, 1.328, 4.29], [9.144, 8.553, 6.086], [5.233, 11.09, 0.038], [0.438, 2.632, 8.806], [4.345, 2.853, 7.187], [12.221, 13.534, 10.159], [9.017, 8.466, 13.921], [8.621, 13.34, 10.35], [0.027, 11.74, 10.872], [6.37, 5.542, 12.855], [7.579, 9.378, 11.705], [12.783, 13.362, 3.081], [10.351, 6.335, 2.236], [9.233, 12.289, 6.52], [1.073, 7.655, 5.044], [9.344, 2.323, 9.156], [7.013, 7.241, 2.782], [5.298, 7.952, 6.519], [2.611, 4.734, 1.056], [12.525, 10.553, 13.581], [9.18, 3.864, 1.887], [13.155, 1.747, 10.902], [9.63, 10.689, 2.56], [2.741, 13.527, 8.372], [12.869, 0.128, 0.372], [13.184, 2.897, 0.653], [12.828, 3.255, 6.858], [10.074, 0.857, 13.678], [11.875, 5.843, 4.477], [6.172, 10.725, 8.593], [4.847, 13.632, 11.177], [2.542, 11.113, 3.514], [1.917, 0.899, 2.47], [5.88, 2.39, 2.962], [11.704, 5.512, 8.056], [12.223, 9.707, 1.954], [3.567, 13.66, 4.079], [7.556, 2.144, 12.738], [8.051, 6.356, 9.31], [0.421, 6.018, 11.807], [2.513, 9.88, 11.483], [4.23, 7.668, 12.431], [3.767, 6.321, 9.78], [2.088, 9.298, 8.194], [12.743, 10.431, 5.166], [10.703, 4.827, 12.346], [6.58, 11.164, 4.072], [6.271, 0.302, 7.025], [1.842, 1.059, 12.721], [1.116, 8.202, 0.992], [0.52, 12.899, 6.871], [9.71, 10.32, 10.264], [0.176, 5.571, 3.355], [11.307, 7.984, 10.495], [4.371, 7.935, 2.276], [2.574, 5.068, 7.349], [3.234, 3.207, 11.611], [9.933, 0.433, 5.277], [2.141, 10.587, 14.143], [3.861, 0.36, 0.278], [7.593, 12.682, 0.22], [8.297, 3.984, 5.833]]}}, "run_times": ["a learned potential's quench at 0.5 K/ps in LAMMPS, 4 melts to a run, 4 runs (400 atoms): 3,689 to 4,272 s each on 4 vCPUs (Intel Xeon).", "a learned potential's quench of 6 small cells in LAMMPS (80 atoms): 192 s on 4 vCPUs (AMD EPYC).", "r²SCAN-D3 relaxation, 6 runs (79 to 81 atoms): 160 to 524 s each on 16 vCPUs (AMD EPYC).", "r²SCAN-D3 single point, 6 runs (79 to 81 atoms): 9 to 28 s each on 16 vCPUs (AMD EPYC, Intel Xeon).", "HSE06 single point, 6 runs (79 to 81 atoms): 25 to 77 s each on 16 vCPUs (AMD EPYC)."]}